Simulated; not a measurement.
{"fragment": "cyclo[CH(Si)CHCHCHCH]", "formula": "SiC5H5", "face": "PtSi(011)", "about": "Part of a network of reactions for the thermal atomic layer deposition of PtSi on itself. The slab was cut from the crystal at rev-vdW-DF2's lattice (a = 5.657, b = 3.626, c = 5.967 Å), and is 8.2 Å thick, with its lowest 50% of atoms held and Si outermost. In rev-vdW-DF2 it had the lowest surface energy of 37 endings of 9 low-index faces that aren't polar, each in its smallest cell, at chemical potentials midway between those of the film's equilibria with its two neighbouring solids. In rev-vdW-DF2's tests of this slab with Cl, CO and an adatom, a finer k-mesh than the energies' moved an energy of adsorption by up to 0.02 eV (1.4%), and more held layers by 0.11 eV (9.7%), where the percentages are of those energies' mean size.", "method": "Plane-wave PAW DFT. rev-vdW-DF2 made the structures and vibrations, from starts that learned potentials proposed, and r²SCAN+rVV10, optB88-vdW and RPBE are single points on those structures. optB88-vdW is close kin to rev-vdW-DF2, so their agreement shows little, and RPBE has no dispersion, so it binds large fragments too weakly. A star marks what is adsorbed. Each fragment is alone in its cell on a clean face, where a film that grows is crowded and rough. Energies are electronic, with no zero-point energy unless they say so. The slab is Pt48Si48, with its lowest 48 atoms held, in a cell of 1.58 nm² by 25 Å, with a dipole correction. Its k-mesh is 2×2 shifted for structures and 2×2 shifted for energies, which are extrapolated from a Gaussian smearing of 0.2 eV. Each energy had a search for lower electronic states. rev-vdW-DF2's also tested for a magnet, and the other methods have spin only where it found one. Free molecules and solids were relaxed in rev-vdW-DF2 too, in cells and meshes of their own, and each method has one cutoff for them and the slab. Atoms count as bonded within 1.22 times the sum of their covalent radii plus 0.1 Å, and hollows of different stacking aren't told apart. Wavenumbers are with the slab held still, so by the reduced mass the stretch of a bond to one of its atoms is too low, by up to about half where that atom is much the lighter.", "search": "The learned potential PET-MAD relaxed 64 starts, which were made by docking it at random sites. It then tried 32 changes to the lowest. Another learned potential relaxed 96 more starts. DFT relaxed 2 of the proposed structures.", "known_errors": ["Against 9 binding energies of H, O and small molecules on Ru, Rh and Ir, derived from measurements, the mean absolute error was 0.33 eV (29% of the mean size) in rev-vdW-DF2, 0.49 (43%) in r²SCAN+rVV10, 0.33 (29%) in optB88-vdW and 0.29 (25%) in RPBE. In rev-vdW-DF2, all of them were too strong. RPBE's error is mostly that of NH₃ and two alkanes, which it binds too weakly or not at all. In rev-vdW-DF2, 7 differences between them of over 0.2 eV (0.61 on average) were 25% off, and 100% had the right sign. So rev-vdW-DF2 missed our pass mark (0.2 eV and 25%, with differences under 50% off and 85% right in sign). Trends between faces are barely tested. No measured case had a halogen, a precursor or a large ligand, or was on Mo or a compound.", "A random 75 early fragments were searched again, about three times as hard and from another seed. In rev-vdW-DF2 that found a state over 0.1 eV lower (3% of a mean formation energy) in 6 of them, by at most 0.8 eV. The larger ones among them had had about 50 to 65 starts on PET-MAD, where later ones have 112."], "first_starts_that_became_something_else_on_PET-MAD": {"[CH]1[CH][CH]2[Si][CH]2[CH]1*": 7, "[CH]1[CH]2[CH]3[CH]4[CH]1[Si]234*": 5, "(Cp)* + Si*": 2, "[CH]1[CH][CH]2[CH]3[CH]1[Si]23*": 2}, "formation_energy_eV": {"reaction": "SiH4(g) + 5 CH4(g) → cyclo[CH(Si)CHCHCHCH]* + 9.5 H2(g)", "rev-vdW-DF2": 4.52, "r²SCAN+rVV10": 5.14, "optB88-vdW": 4.67, "RPBE": 6.19, "range": "1.67 eV, 33% of their mean size (0.62 eV without RPBE)", "signs": "agree"}, "in_rev-vdW-DF2": {"bonded": "Si to 3 Pt and 2 Si; C to 1 Si (×2)", "bonds_to_the_slab_Å": {"Si1–Pt(s)": [2.48, 2.58, 2.76], "Si1–Si(s)": [2.62, 2.82], "C4–Si(s)": [1.98], "C10–Si(s)": [1.97]}, "own_bonds_Å": {"Si1–C2": 1.96, "C2–C4": 1.57, "C4–C6": 1.5, "C6–C8": 1.35, "C2–C10": 1.56, "C8–C10": 1.5}, "bader_charge_e": -0.57, "bader_charges_e": {"Si1": 1.04, "C2": -0.57, "C4": -0.56, "C6": -0.05, "C8": -0.04, "C10": -0.57}, "work_function_eV": {"clean": 5.07, "with_it": 4.55}, "d_band_centre_of_the_bonded_atoms_when_clean_eV": -3.44, "largest_move_of_a_slab_atom_Å": 0.23, "poses_and_their_eV_above_it_on_the_structures_mesh": [["Si to 3 Pt and 2 Si; C to 1 Si (×2)", 0.0], ["Si to 2 Pt and 1 Si; C to 1 Si (×2)", 0.37]], "structure_Å": "Si1 0.00 0.00 0.64; C2 0.67 -1.32 1.93; H3 0.38 -1.00 2.94; C4 0.29 -2.84 1.80; H5 -0.67 -3.08 2.29; C6 1.50 -3.51 2.38; H7 1.52 -4.57 2.64; C8 2.57 -2.70 2.39; H9 3.58 -2.99 2.67; C10 2.23 -1.33 1.86; H11 2.68 -0.50 2.42; Si(s) -0.33 0.81 -2.03; Pt(s) 0.48 -1.42 -1.33; Pt(s) 1.89 1.03 -0.78; Pt(s) -2.22 -0.47 -0.92; Si(s) -1.83 1.79 0.10; Si(s) 0.29 -3.55 -0.04; Si(s) 2.77 -1.14 -0.02"}, "run_times": ["a search for a fragment's poses with the learned potential PET-MAD (107 atoms): 366 s on 16 vCPUs (AMD EPYC).", "relaxations with a learned potential, and not DFT (107 atoms): 19 s on one shared H100.", "rev-vdW-DF2 relaxation of a slab, 3 runs (96 to 107 atoms): 43 to 116 s each on 16 vCPUs (AMD EPYC).", "rev-vdW-DF2 single point on a slab, with a search for lower electronic states, 3 runs (96 to 107 atoms): 25 to 295 s each on 16 vCPUs (AMD EPYC).", "r²SCAN+rVV10 single point on a slab, with a search for lower electronic states, 2 runs (96 to 107 atoms): 137 to 214 s each on 16 vCPUs (AMD EPYC).", "optB88-vdW single point on a slab, with a search for lower electronic states, 2 runs (96 to 107 atoms): 35 to 42 s each on 16 vCPUs (AMD EPYC).", "RPBE single point on a slab, with a search for lower electronic states, 2 runs (96 to 107 atoms): 25 to 29 s each on 16 vCPUs (AMD EPYC).", "rev-vdW-DF2 force constants of an adsorbate by finite differences in the DFT code, 2 runs (107 atoms): 514 to 1,153 s each on 16 vCPUs (AMD EPYC)."]}